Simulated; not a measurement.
{"formula": "Zr11Co4Cu9", "space_group": "Cmmm", "property": "Bader charges", "method": {"name": "r²SCAN, with Bader's analysis of the density", "program": "our DFT code", "known_error": "In our tests on over 100 crystals, our DFT code's and VASP's mean charges of an element differed by 0.01 e in the median, and by about 0.3 e at most, in perchlorates, where our DFT code's match a calculation with all the electrons."}, "notes": ["Sites are numbered by element in the order of the structure's list, and are given only where an element's atoms differ by 0.05 e or more.", "A Bader charge is not an oxidation state: in a salt it's usually smaller, and in an alloy it also counts how the atoms share the space.", "Our own script averages the atoms' charges, and gives any maximum of the density on a bond between two like atoms of a non-metal or metalloid to those atoms.", "Electrons between the atoms, as in an electride, count as an atom's unless the density has a maximum there.", "The remaining notes are on the crystal's structure and ground state.", "r²SCAN puts the magnetic metals Cr, Fe and Co too low in energy beside many of their compounds, so one that has been made can seem unstable, most of all where that element is among its competing phases.", "r²SCAN can give a metal moments that are too large, or that the real one lacks, and can choose the wrong order."], "caution": "The crystal's structure or ground state is in some doubt; see the notes after the results.", "structure": {"cell": {"a": 12.719, "b": 19.414, "c": 3.203}, "sites": [["Zr", "2a", 0, 0, 0], ["Zr", "4g", 0.2998, 0, 0], ["Zr", "4i", 0, 0.1669, 0], ["Zr", "4i", 0, 0.3694, 0], ["Zr", "8p", 0.2371, 0.1696, 0], ["Co", "8q", 0.1519, 0.4002, 0.5], ["Cu", "2c", 0.5, 0, 0.5], ["Cu", "8q", 0.105, 0.267, 0.5], ["Cu", "8q", 0.1432, 0.0683, 0.5]], "relaxed_in": "r²SCAN", "starting_structure": "a calculated one from the Alexandria database"}, "values": {"mean_charges_e": {"Zr": 1.31, "Co": -1.33, "Cu": -1.01}, "charges_of_unlike_sites_e": {"Zr1": 1.33, "Zr2": 1.47, "Zr3": 1.05, "Zr4": 1.47, "Zr5": 1.27, "Cu1": -0.65, "Cu2": -1.04, "Cu3": -1.06}, "mean_basin_volumes_Å3": {"Zr": 15.1, "Co": 16.3, "Cu": 18.2}}, "ground_state": {"method": "r²SCAN", "program": "our DFT code", "energy_above_hull_meV_per_atom": 66, "magnetic_order": "ferromagnetic", "kind_of_order_is_decided_in_this_method": false}, "notes_on_the_results": {"notes": ["The remaining notes are on the crystal's structure and ground state.", "The magnetic order is undecided, since the lowest states are too close to rank with confidence."]}, "run_times": {"this_property": ["Our DFT code, r²SCAN single point with Bader charges (24 atoms, 256 k-points, spin-polarised): 6.7 min on 16 vCPUs (Intel Xeon)."]}}